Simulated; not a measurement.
{"material": "amorphous SiO₂/largely crystalline HfO₂ with an oxide layer of 50% P and 50% V, at 10.9×10¹⁴ cations/cm²", "family": "thinner and thicker dipole layers between amorphous silica and largely crystalline hafnia", "design": {"dopant": "P", "codopant": "V", "share": 50, "cations": 12}, "added_cations_1e14_per_cm2": {"P": 5.44, "V": 5.44}, "method": "Learned potentials made this structure. NEP89 quenched the two films, and PET-MAD relaxed them, and then, with every mass set to 25 u, melted the middle of the stack at 5000 K, held it at 3200 K for 4.5 ps, cooled it to 1400 K in 9 ps and then to 100 K, and relaxed it. r²SCAN at 500 eV (PAW, Γ point, dipole correction) then relaxed it for up to 12 steps, towards 0.12 eV/Å. Atoms tagged 0 stayed where the potentials put them, and those tagged 2 moved as one body. The undoped stacks' and crystalline oxides' values were calculated beforehand in the DFT code, with the same PAW files. A threshold shift is the vacuum step of a blank, which is the same stack with a layer of HfO₂, less this stack's. In trials with P alone, at eight cations a cell, no chain of bonds joined the silica to the hafnia in 3 of 16 cells. The shift of such a cell is that of two separate faces with the oxide between them, and not of a bonded gate stack. The blank's layer has as many cations as this one. What HSE06 adds to the blank is taken from a blank with eight. No cell was tested for whether bonds still join the silica to the hafnia.", "check_against_measurements": "At this dose the method failed its check. With La, Al and Y, mean shifts from the blank were 0.37 V off, where predicting no shift gives 0.29, though the three came out in the measured order. From the stack with no layer, which wasn't the check's zero, they were 0.20 V off. The measured values were interpolated or scaled from other doses, and the other elements and quantities are unchecked at this one. No measured shift was compared for P. No measured shift was compared for V.", "limits": "There is no silicon channel, gate metal or fixed charge, and the layer was put at the interface by hand. The potentials have no explicit long-range electrostatics. PET-MAD's energies favour large dipoles more than r²SCAN's do, so it probably exaggerates differences between layers. The slab's free faces can set its gap. The melt's height is fixed by an assumed volume for each oxide, which the added thickness mostly repeats.", "note": "This is one small glass. Its step scatters from glass to glass by 0.6 to 1.2 V, depending on the layer, so only the mean of many is a prediction. A state's shares are as the DFT code divides it among the atoms, and another division would give other shares.", "zero_of_the_shifts": "The blank only adds HfO₂ to HfO₂, which should shift nothing, yet its vacuum step lies 0.41 ± 0.05 V from that of the stack with no layer, for an unknown cause. So the zero of these shifts is unsure by about that much, and those from the blank were mostly more negative than the measured ones.", "r2SCAN": {"vacuum_step_hafnia_less_silica_eV": -3.526, "slab_gap_eV": 0.205, "highest_filled_state_shares": {"O": 0.95, "Si": 0.05, "Hf": 0.0, "V": 0.0, "P": 0.0}, "lowest_empty_state_shares": {"O": 0.25, "Si": 0.0, "Hf": 0.0, "V": 0.73, "P": 0.01}, "threshold_shift_V": 1.481, "largest_force_left_eV_per_angstrom": 0.866, "dopants": {"P": {"effective_coordination_number": 3.95, "oxygen_bond_angstrom": 1.536, "share_of_its_oxygens_on_Si": 0.09, "share_of_its_oxygens_on_Hf": 0.26}, "V": {"effective_coordination_number": 3.37, "oxygen_bond_angstrom": 1.702, "share_of_its_oxygens_on_Si": 0.04, "share_of_its_oxygens_on_Hf": 0.13}}, "Si_O_Si_bridges": 47, "oxygens_on_one_Si": 3, "O_O_bonds": 0}, "structure_from_the_learned_potentials": {"cell_angstrom": [10.5, 10.5, 32.0], "elements": "O O O O Si O O Si O O O Si O O Si O O Si O O O O O O O O O O Si O Si O Si O O Si O Si O O O O Si O Si O O Si O O Si Si Si O O Si O O O O O Si Si O Si Si O Si Si Si O O O O O O O O O O Hf Hf Hf Hf Hf O Hf O O Hf Hf O O O O O O O O Hf O O O Hf Hf O Hf O O Hf Hf O Hf O O Hf O O O O O O Hf O O Hf Hf Hf O O Hf Hf Hf O Hf O O O O O O O O O V O O O O O O O P O O V O O O O O P O O V O V O O O O V P O O O O O O P O O V P P O", "tags": "010000101011000010001100101101100111011101101010101010001111111000110110212121212221211122121222221122121221111222212111122112112111222211111221111111111111111111111111111111111111111111", "positions_angstrom": [[1.927, 1.31, 7.705], [7.756, 7.854, 11.849], [3.949, 4.829, 5.934], [0.362, 1.265, 5.584], [1.901, 1.433, 6.072], [4.692, 8.739, 5.45], [6.372, 6.039, 12.539], [2.369, 4.428, 6.064], [0.733, 1.407, 12.235], [0.579, 6.617, 7.508], [0.529, 6.461, 12.197], [4.881, 5.52, 12.675], [9.398, 4.539, 7.285], [5.057, 4.369, 8.134], [8.849, 8.543, 6.129], [2.846, 0.21, 5.558], [0.908, 9.304, 12.039], [0.757, 1.27, 8.821], [10.086, 7.746, 5.408], [2.122, 8.178, 5.929], [9.011, 10.312, 12.187], [8.748, 5.36, 11.598], [7.41, 8.107, 5.496], [7.438, 3.297, 8.51], [5.287, 2.802, 10.131], [5.612, 6.641, 6.743], [4.803, 7.879, 9.577], [2.306, 8.014, 10.266], [5.364, 5.053, 6.704], [0.462, 3.98, 11.894], [4.309, 2.741, 11.415], [6.166, 9.104, 7.568], [8.04, 3.655, 7.033], [2.73, 2.873, 11.1], [0.123, 5.243, 9.637], [8.74, 8.15, 9.286], [9.86, 1.13, 8.017], [0.026, 0.022, 12.621], [4.451, 1.242, 12.01], [0.569, 2.484, 9.818], [2.357, 2.89, 5.51], [8.035, 9.498, 9.877], [7.418, 6.255, 11.184], [6.804, 4.389, 6.222], [1.159, 2.672, 11.314], [1.598, 4.3, 7.519], [4.133, 9.106, 11.796], [5.981, 8.136, 6.26], [6.516, 10.223, 11.943], [1.528, 5.65, 5.309], [5.036, 10.39, 11.361], [9.491, 1.085, 6.43], [6.123, 3.931, 9.307], [8.904, 10.156, 5.978], [3.611, 9.394, 7.756], [0.962, 7.053, 5.99], [4.658, 3.935, 12.441], [10.241, 8.139, 9.933], [7.929, 6.826, 9.648], [1.079, 10.407, 9.68], [6.453, 5.101, 10.331], [7.827, 9.412, 11.502], [3.797, 7.807, 10.87], [8.875, 8.168, 7.704], [4.966, 9.235, 8.647], [0.256, 5.11, 8.023], [3.896, 6.435, 11.725], [10.297, 5.301, 11.239], [3.306, 9.262, 6.156], [1.019, 8.963, 10.431], [5.072, 10.444, 9.715], [8.444, 2.309, 6.21], [2.583, 6.609, 26.629], [2.607, 2.761, 22.782], [2.579, 1.36, 26.632], [10.388, 2.955, 14.272], [6.081, 9.049, 26.688], [0.844, 2.985, 20.933], [4.328, 1.399, 24.678], [0.554, 7.802, 18.415], [9.581, 5.238, 25.158], [4.331, 2.652, 26.262], [0.832, 7.901, 26.259], [5.896, 4.012, 20.931], [7.83, 7.902, 26.259], [8.374, 7.139, 18.416], [1.01, 6.797, 22.611], [4.342, 10.396, 21.22], [7.83, 1.402, 24.677], [0.831, 2.651, 26.26], [0.888, 1.662, 22.57], [2.582, 9.05, 26.691], [2.666, 8.041, 22.908], [0.832, 4.123, 24.871], [0.827, 1.401, 24.676], [2.581, 3.801, 26.689], [9.58, 6.606, 26.63], [7.828, 6.652, 24.675], [4.317, 5.34, 21.149], [2.474, 9.47, 21.464], [6.079, 6.608, 26.629], [9.581, 3.797, 26.683], [2.883, 5.977, 16.383], [2.583, 10.488, 25.163], [9.652, 9.827, 21.15], [6.081, 1.359, 26.632], [6.081, 5.238, 25.158], [7.757, 1.87, 17.674], [0.989, 0.313, 20.993], [9.864, 4.256, 21.368], [4.319, 1.546, 22.51], [7.83, 9.375, 24.872], [6.081, 10.488, 25.162], [9.582, 9.046, 26.683], [6.082, 3.8, 26.686], [7.834, 1.9, 22.622], [4.329, 6.649, 24.672], [5.892, 8.027, 22.47], [7.228, 5.922, 20.37], [2.613, 5.458, 23.042], [6.086, 5.499, 22.963], [4.331, 4.123, 24.872], [4.33, 7.9, 26.26], [6.151, 0.162, 18.922], [4.185, 2.779, 20.85], [7.831, 2.652, 26.26], [7.582, 6.773, 22.504], [4.288, 6.757, 22.554], [4.331, 9.373, 24.873], [2.544, 0.234, 23.047], [2.625, 4.11, 21.178], [6.346, 9.68, 21.231], [9.582, 10.488, 25.16], [0.835, 9.374, 24.873], [2.581, 5.238, 25.159], [7.83, 4.124, 24.87], [6.157, 0.272, 23.001], [7.921, 3.683, 21.48], [5.96, 2.764, 22.64], [2.749, 1.044, 17.957], [1.031, 5.51, 21.136], [9.581, 1.356, 26.632], [0.83, 6.649, 24.675], [0.564, 8.367, 21.472], [3.907, 5.032, 18.008], [1.577, 2.385, 16.267], [5.202, 4.517, 18.876], [6.605, 2.497, 19.74], [9.512, 5.84, 22.815], [5.801, 8.26, 19.769], [3.738, 9.278, 18.761], [1.547, 10.338, 16.212], [4.374, 7.994, 19.341], [4.542, 10.173, 16.358], [1.191, 8.279, 14.829], [0.672, 3.79, 15.313], [9.91, 3.766, 16.739], [9.455, 5.162, 19.572], [4.344, 4.15, 16.366], [9.715, 2.825, 22.903], [9.271, 7.486, 13.994], [8.154, 5.781, 19.112], [2.42, 4.165, 14.638], [0.217, 5.518, 14.897], [0.222, 6.919, 13.876], [7.919, 0.549, 21.097], [9.658, 8.404, 18.022], [4.359, 5.692, 14.277], [9.678, 0.242, 23.001], [4.227, 6.853, 18.377], [9.284, 9.583, 19.152], [4.356, 0.267, 17.784], [0.504, 9.509, 15.402], [3.526, 7.775, 20.641], [7.55, 4.868, 18.027], [7.554, 3.672, 15.556], [0.208, 1.092, 18.01], [0.0, 10.432, 14.287], [8.179, 8.461, 21.586], [3.484, 5.01, 15.371], [5.237, 1.906, 17.648], [9.829, 9.143, 16.332], [8.245, 3.53, 16.946], [6.485, 1.634, 18.52], [1.4, 1.184, 17.176], [2.677, 4.459, 18.978]]}, "structure_after_r2SCAN": {"cell_angstrom": [10.5, 10.5, 32.0], "elements": "O O O O Si O O Si O O O Si O O Si O O Si O O O O O O O O O O Si O Si O Si O O Si O Si O O O O Si O Si O O Si O O Si Si Si O O Si O O O O O Si Si O Si Si O Si Si Si O O O O O O O O O O Hf Hf Hf Hf Hf O Hf O O Hf Hf O O O O O O O O Hf O O O Hf Hf O Hf O O Hf Hf O Hf O O Hf O O O O O O Hf O O Hf Hf Hf O O Hf Hf Hf O Hf O O O O O O O O O V O O O O O O O P O O V O O O O O P O O V O V O O O O V P O O O O O O P O O V P P O", "tags": "010000101011000010001100101101100111011101101010101010001111111000110110212121212221211122121222221122121221111222212111122112112111222211111221111111111111111111111111111111111111111111", "positions_angstrom": [[1.927, 1.31, 7.705], [7.937, 7.909, 11.886], [3.949, 4.829, 5.934], [0.362, 1.265, 5.584], [1.901, 1.433, 6.072], [4.692, 8.739, 5.45], [6.468, 6.137, 12.493], [2.369, 4.428, 6.064], [0.888, 1.367, 12.197], [0.579, 6.617, 7.508], [0.692, 6.377, 12.108], [4.997, 5.604, 12.667], [9.398, 4.539, 7.285], [5.057, 4.369, 8.134], [8.849, 8.543, 6.129], [2.846, 0.21, 5.558], [0.881, 9.25, 11.981], [0.757, 1.27, 8.821], [10.086, 7.746, 5.408], [2.122, 8.178, 5.929], [9.05, 10.418, 12.242], [8.806, 5.422, 11.599], [7.41, 8.107, 5.496], [7.438, 3.297, 8.51], [5.308, 2.852, 10.154], [5.612, 6.641, 6.743], [4.855, 7.906, 9.624], [2.357, 8.021, 10.263], [5.364, 5.053, 6.704], [0.396, 3.908, 11.903], [4.366, 2.815, 11.453], [6.166, 9.104, 7.568], [8.04, 3.655, 7.033], [2.781, 2.985, 11.187], [0.145, 5.209, 9.632], [8.78, 8.197, 9.278], [9.86, 1.13, 8.017], [0.101, 0.028, 12.562], [4.532, 1.307, 12.028], [0.647, 2.486, 9.82], [2.357, 2.89, 5.51], [8.137, 9.561, 9.904], [7.486, 6.319, 11.161], [6.804, 4.389, 6.222], [1.223, 2.679, 11.31], [1.598, 4.3, 7.519], [4.125, 9.193, 11.806], [5.981, 8.136, 6.26], [6.547, 10.205, 11.939], [1.528, 5.65, 5.309], [5.077, 10.44, 11.35], [9.491, 1.085, 6.43], [6.144, 3.958, 9.295], [8.904, 10.156, 5.978], [3.611, 9.394, 7.756], [0.962, 7.053, 5.99], [4.746, 4.018, 12.48], [10.294, 8.097, 9.877], [7.918, 6.91, 9.658], [1.081, 10.407, 9.679], [6.519, 5.119, 10.321], [7.911, 9.463, 11.523], [3.839, 7.863, 10.902], [8.875, 8.168, 7.704], [4.966, 9.235, 8.647], [0.256, 5.11, 8.023], [3.946, 6.514, 11.808], [10.326, 5.247, 11.212], [3.306, 9.262, 6.156], [1.047, 8.943, 10.373], [5.087, 10.466, 9.709], [8.444, 2.309, 6.21], [3.655, 7.045, 26.762], [3.664, 3.155, 22.929], [3.651, 1.796, 26.765], [11.149, 2.938, 14.292], [7.153, 9.485, 26.821], [1.895, 3.372, 21.07], [5.4, 1.835, 24.811], [1.473, 8.336, 18.77], [10.654, 5.674, 25.291], [5.403, 3.089, 26.395], [1.904, 8.337, 26.393], [6.951, 4.337, 20.908], [8.902, 8.338, 26.392], [9.429, 7.535, 18.45], [2.081, 7.195, 22.741], [5.416, 10.757, 21.413], [8.902, 1.838, 24.81], [1.903, 3.087, 26.394], [1.934, 2.057, 22.687], [3.654, 9.486, 26.824], [3.732, 8.446, 23.057], [1.905, 4.559, 25.005], [1.899, 1.837, 24.809], [3.653, 4.237, 26.822], [10.652, 7.042, 26.763], [8.9, 7.088, 24.808], [5.424, 5.653, 21.317], [3.526, 9.838, 21.589], [7.151, 7.044, 26.763], [10.653, 4.233, 26.816], [3.505, 6.14, 16.568], [3.655, 10.924, 25.296], [10.693, 10.22, 21.264], [7.153, 1.796, 26.765], [7.153, 5.674, 25.292], [8.429, 2.125, 17.546], [2.037, 0.704, 21.111], [10.908, 4.657, 21.461], [5.384, 1.942, 22.63], [8.903, 9.811, 25.005], [7.153, 10.924, 25.295], [10.654, 9.482, 26.816], [7.154, 4.236, 26.82], [8.891, 2.293, 22.723], [5.401, 7.086, 24.806], [6.93, 8.409, 22.549], [8.37, 6.392, 20.55], [3.689, 5.861, 23.185], [7.154, 5.936, 23.157], [5.403, 4.559, 25.006], [5.403, 8.336, 26.393], [7.024, 0.433, 19.017], [5.202, 3.121, 20.95], [8.903, 3.089, 26.394], [8.643, 7.164, 22.625], [5.367, 7.119, 22.693], [5.403, 9.809, 25.006], [3.583, 0.636, 23.168], [3.682, 4.49, 21.34], [7.401, 10.044, 21.333], [10.655, 10.924, 25.293], [1.907, 9.81, 25.006], [3.653, 5.674, 25.293], [8.902, 4.56, 25.004], [7.235, 0.685, 23.131], [8.983, 3.978, 21.418], [7.024, 3.177, 22.685], [3.494, 0.864, 17.596], [2.106, 5.886, 21.292], [10.653, 1.792, 26.766], [1.902, 7.085, 24.808], [1.598, 8.774, 21.65], [4.786, 5.414, 18.11], [1.918, 2.271, 16.465], [6.153, 4.978, 18.922], [7.473, 2.805, 19.688], [10.574, 6.206, 22.949], [6.723, 8.57, 19.887], [4.579, 9.622, 19.131], [2.199, 10.319, 15.767], [5.286, 8.288, 19.521], [5.687, 10.033, 16.665], [1.59, 8.268, 14.486], [1.302, 3.838, 15.378], [10.548, 3.963, 16.826], [10.566, 5.655, 19.703], [5.168, 4.492, 16.494], [10.754, 3.259, 23.025], [9.575, 7.23, 14.099], [9.25, 6.243, 19.239], [3.128, 4.075, 15.044], [0.913, 5.48, 14.813], [0.551, 6.848, 13.768], [8.934, 0.97, 21.22], [10.637, 8.959, 18.228], [4.685, 5.844, 14.319], [10.721, 0.682, 23.115], [5.034, 7.274, 18.443], [9.897, 9.879, 19.46], [5.18, 0.371, 17.868], [0.992, 9.477, 15.186], [4.497, 8.018, 20.838], [8.571, 5.212, 18.322], [8.153, 4.269, 15.736], [1.054, 0.329, 17.959], [0.233, 10.392, 14.227], [9.249, 8.909, 21.886], [4.095, 5.164, 15.566], [5.922, 2.08, 17.77], [10.556, 9.105, 16.339], [8.89, 3.886, 17.065], [7.266, 1.872, 18.53], [2.061, 0.881, 16.99], [3.643, 4.807, 19.145]]}, "run_times": ["melt and quench of 2 cells with the learned potential PET-MAD, 64 runs (186 atoms): 2,482 to 6,458 s each on 4 vCPUs (AMD EPYC, Intel Xeon).", "r²SCAN relaxation, 127 runs (186 atoms): 178 to 1,046 s each on 16 vCPUs (AMD EPYC, Intel Xeon).", "HSE06 single point, 4 runs (186 atoms): 775 to 1,343 s each on 16 vCPUs (AMD EPYC, Intel Xeon)."]}